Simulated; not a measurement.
{"formula": "BaMgF4", "space_group": "Cmc2_1", "property": "relaxed structure and ground state", "method": {"name": "PBE0", "program": "dft", "in_general": "The crystal is relaxed with density functional theory in a plane-wave PAW code, using PBE0, a hybrid functional with a quarter of exact exchange, with spin. DFT starts from a learned potential's guess (PET-MAD or PET-OMat) where that lies near the starting structure, and from the starting structure too where the guess goes far. A few collinear magnetic orders are tried wherever a moment survives, and the relaxation keeps the starting symmetry unless such an order lowers it. All this is at 0 K, for perfectly ordered crystals, without zero-point energy, spin–orbit coupling, a Hubbard U or long-range dispersion forces. Here r²SCAN relaxes each crystal first and searches its magnetic orders. PBE0 then relaxes it again on a coarser k-mesh, and its energy is corrected to the usual mesh by the change that r²SCAN shows between the two. In HSE06, where we tested it, that leaves an error of about 2 meV per atom in an insulator, and up to 20 in a metal. Where both functionals give a crystal no moments and a gap of over 0.15 eV, and r²SCAN shows that the coarser mesh displaces its structure, that is corrected in the same way."}, "values": {"volume_Å3_per_atom": 14.75, "density_g_per_cm3": 4.46, "formation_energy_eV_per_atom": -3.883, "band_gap_eV": 9.93, "least_direct_gap_eV": 10.0, "magnetic_order": "none"}, "structure": {"cell": {"a": 4.114, "b": 14.694, "c": 5.857}, "sites": [["Ba", "4a", 0, 0.1507, 0], ["Mg", "4a", 0, 0.4162, 0.042], ["F", "4a", 0, 0.079, 0.5555], ["F", "4a", 0, 0.3044, 0.2319], ["F", "4a", 0, 0.3378, 0.7741], ["F", "4a", 0, 0.4728, 0.3579]], "relaxed_in": "PBE0", "starting_structure": "a measured one from the Crystallography Open Database", "before_relaxation": {"space_group": "Cmc2_1", "cell": {"a": 4.127, "b": 14.515, "c": 5.82}, "sites": [["Ba", "4a", 0, 0.1483, 0], ["Mg", "4a", 0, 0.4145, 0.0342], ["F", "4a", 0, 0.0789, 0.5434], ["F", "4a", 0, 0.3045, 0.2297], ["F", "4a", 0, 0.3347, 0.7692], ["F", "4a", 0, 0.4755, 0.345]]}}, "measured": ["Measured at 250 K: a = 4.127 Å, b = 14.515 Å and c = 5.820 Å (Posse et al., Acta Crystallographica B, 2009; COD 2104451). The relaxed volume is 1.6% larger. In the measured cell, the relaxed fractional coordinates put every atom within 0.06 Å of its measured place."], "notes_on_the_results": {"notes": ["Relaxed BaMgF₄: space group Cmc2_1, 12 atoms in the primitive cell, 14.75 Å³ per atom, 4.46 g/cm³", "Neighbours: Ba has 11 F at 2.61 to 3.42 Å [2 more F at 3.93 Å]. Mg has 6 F at 1.95 to 2.06 Å [MgF₆ octahedron, angles 80 to 99°]. F1 has 2 Mg at 2.06 Å (174° apart) and 3 Ba (1 at 2.81, 1 at 3.39 and 1 at 3.42 Å). F2 has 1 Mg at 1.98 Å and 3 Ba (1 at 2.64 and 2 at 2.67 Å). F3 has 1 Mg at 1.95 Å and 3 Ba (2 at 2.61 and 1 at 3.05 Å). F4 has 2 Mg at 1.95 and 2.03 Å (148° apart) and 2 Ba at 2.87 Å. The shortest Ba–Mg distance is 3.52 Å and Mg–Mg 3.83 Å.", "Formation energy: −3.883 eV per atom, from bcc Ba (space group Im-3m), hcp Mg (space group P6_3/mmc) and F₂ molecules.", "Magnetism: no moments.", "r²SCAN had relaxed the crystal to 14.48 Å³ per atom.", "Band gap (PBE0): 9.93 eV, indirect, from a point near k = (0.47, 0.04, 0) to Γ. The least direct gap is 10.00 eV, at Γ. On this structure r²SCAN's gap is 7.84 eV, and its least direct gap is 7.93 eV. Here k is in the reciprocal axes of the conventional cell."]}, "run_times": {"this_calculation": ["r²SCAN single point, 4 runs (12 atoms): from 5 s (36 k-points) to 11 s (216 k-points) on 4 vCPUs (AMD EPYC), summing to 34 s.", "r²SCAN relaxation (12 atoms, 48 k-points, 5 steps): 8 s on 4 vCPUs (AMD EPYC).", "PBE0 relaxation (12 atoms, 36 k-points, 5 steps): 39 s on 16 vCPUs (AMD EPYC).", "r²SCAN single point with band energies, 3 runs (12 atoms, 48 k-points): from 6 s (bands at 11 k-points) to 13 s (bands at 83 k-points) on 4 vCPUs (AMD EPYC), summing to 26 s.", "PBE0 single point with band energies (12 atoms, 36 k-points, bands at 1 k-point): 20 s on 16 vCPUs (AMD EPYC).", "Together these used 20 vCPU-minutes."]}}